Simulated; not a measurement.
{"formula": "TiPd12Ag3", "space_group": "P4/mmm", "property": "plasma frequency and Fermi velocity", "method": {"name": "r²SCAN", "program": "The DFT code and BoltzTraP2 26.3.1", "known_error": "In our tests on 28 metals, its plasma frequencies missed the measured ones by 13% in the median and were mostly too high, most of all in the magnets Fe and FeSn, at 1.7 and 2.6 times the measured."}, "notes": ["BoltzTraP2 interpolated the bands from 10008 irreducible k-points. The sums over the Fermi surface are at 300 K, without spin–orbit coupling. The plasma frequency is Drude's, unscreened. All electrons are taken to have one mean free path λ, which isn't calculated. Correlations that make electrons heavier are left out.", "These are the figures of the magnetic order that is given, and can change much with that order."], "caution": "The crystal's structure or ground state is in some doubt; see the notes after the results.", "values": {"plasma_frequency_eV": 4.12, "rms_fermi_velocity_1e5_m_per_s": 3.17, "resistivity_times_mean_free_path_1e-16_ohm_m2": 11.6, "lowest_plasma_frequency_eV": 3.49, "highest_plasma_frequency_eV": 4.4, "resistivity_times_mean_free_path_along_best_axis_1e-16_ohm_m2": 10.4, "resistivity_times_mean_free_path_along_worst_axis_1e-16_ohm_m2": 15.1, "spin_polarisation_of_current_percent": 4}, "structure": {"cell": {"a": 3.941, "c": 15.743}, "sites": [["Ti", "1a", 0, 0, 0], ["Pd", "1c", 0.5, 0.5, 0], ["Pd", "1d", 0.5, 0.5, 0.5], ["Pd", "2h", 0.5, 0.5, 0.2467], ["Pd", "4i", 0, 0.5, 0.1186], ["Pd", "4i", 0, 0.5, 0.3742], ["Ag", "1b", 0, 0, 0.5], ["Ag", "2g", 0, 0, 0.2478]], "relaxed_in": "r²SCAN", "starting_structure": "a calculated one from the Alexandria database"}, "ground_state": {"method": "r²SCAN", "program": "dft", "energy_above_hull_meV_per_atom": 30, "magnetic_order": "ferromagnetic", "kind_of_order_is_decided_in_this_method": false}, "notes_on_the_results": {"notes": ["The plasma frequency is 4.40 eV in the ab plane and 3.49 along c, with a root mean square of 4.12.", "The resistivity times λ is 10.4 × 10⁻¹⁶ Ω m² in the ab plane and 15.1 along c, with a harmonic mean of 11.6.", "The mean plasma frequency is 2.97 eV for the majority spin and 2.85 eV for the minority spin, which add in squares. In these sums the two spins have 0.46 and 0.52 states per eV and atom, with root-mean-square velocities of 3.35 and 3.01 × 10⁵ m/s. With one relaxation time, the current's spin polarisation is 4%, in favour of the majority spin.", "The remaining notes are on the crystal's structure and ground state.", "DFT often gives a metal weak moments that the real one lacks, so this one's may not be real."]}, "run_times": {"this_property": ["r²SCAN single point with band energies, 74 runs (16 atoms, 864 k-points, spin-polarised): from 33 s (bands at 98 k-points) to 4.9 min (bands at 271 k-points) on 16 vCPUs, summing to 2.7 h.", "BoltzTraP2, band interpolation and Boltzmann transport, 5 runs (16 atoms): from 5 s (25 bands, 44 irreducible k-points) to 22 s (26 bands, 1,377 irreducible k-points) on 4 vCPUs (AMD EPYC), summing to 49 s.", "BoltzTraP2, band interpolation and Boltzmann transport, 2 runs (16 atoms, 26 bands): 86 s (3,750 irreducible k-points) and 8.8 min (10,008 irreducible k-points) on 32 vCPUs (AMD EPYC).", "Together these used 49 vCPU-hours."]}}